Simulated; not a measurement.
{"formula": "Sr2Nb2O5N", "space_group": "P4/mmm", "property": "orbital make-up of the electronic states", "method": {"name": "r²SCAN, with Löwdin's projections of the states", "program": "our DFT code", "known_error": "In our tests on 61 crystals, our DFT code and VASP agreed within 0.05 eV on a centre and 1 point on a share nine times in ten, but another choice of orbitals often changes a share by 10 to 60% of itself, and typically moves a centre by 0.1 eV, or by 0.3 for an early metal's d and 0.7 for a metal's p."}, "notes": ["Our DFT code projects the states on free atoms' orbitals, made orthogonal by Löwdin's method, and our own script averages over energy, so counts and shares are approximate.", "A shell's centre is the mean energy of the middle 80% of its filled states, over all its element's atoms, and its marks are the means around their 10% and 90% points. Its count includes its share of the bonds, so a formally empty shell has one too.", "What a shell has below the lowest energy that is counted, as in the 2s bands of N, O and F, is left out, so its count can be short.", "Energies are from the Fermi level, and states are counted down to −12 eV. A shell may have gaps between its marks, so its centre is a mean and needn't be a level. Weight in a distant band can pull a mark far out, and the centre too.", "Densities of states are of both spins, and are converged to about 5%, except beside narrow peaks and in dips. Those at the Fermi level are averaged over about 0.1 eV, so beside a steep edge they take in its tail.", "The rest of the states lies in shells that aren't named, such as most elements' outer s, or in no orbital, as between the atoms. Most metals' empty p shells aren't projected on, so their neighbours' counts and shares take in part of that weight.", "The empty d shell of Sr is projected on for the shares, and not for the counts.", "The d shell of Sr is wide enough to take in part of the neighbours' states, so its weight at the Fermi level can be too high."], "values": {"filled_shells": {"Nb 4d": {"electrons_per_atom": 2.8, "centre_eV": -5.68, "lower_mark_eV": -7.8, "upper_mark_eV": -0.6}, "O 2p": {"electrons_per_atom": 5.0, "centre_eV": -5.54, "lower_mark_eV": -7.4, "upper_mark_eV": -3.7}, "N 2p": {"electrons_per_atom": 4.3, "centre_eV": -3.8, "lower_mark_eV": -6.3, "upper_mark_eV": -2.7}}, "states_at_the_fermi_level_per_eV_per_atom": 0.19, "mean_states_per_eV_per_atom_in_ranges_from_the_fermi_level": {"−1.5 to 0 eV": 0.067, "−0.3 to 0 eV": 0.18, "0 to 0.3 eV": 0.23, "0 to 1.5 eV": 0.26}, "shares_at_the_fermi_level_percent": {"Nb 4d": 85, "O 2p": 10, "Sr 4d": 3, "N 2p": 1, "the rest": 1}, "states_at_the_fermi_level_per_eV_per_atom_of_its_element": {"Sr 4d": 0.034, "Nb 4d": 0.82, "O 2p": 0.037, "N 2p": 0.017}}, "structure": {"cell": {"a": 4.026, "c": 8.116}, "sites": [["Sr", "1a", 0, 0, 0], ["Sr", "1b", 0, 0, 0.5], ["Nb", "2h", 0.5, 0.5, 0.2559], ["O", "1c", 0.5, 0.5, 0], ["O", "4i", 0, 0.5, 0.2442], ["N", "1d", 0.5, 0.5, 0.5]], "relaxed_in": "r²SCAN", "starting_structure": "a calculated one from the Open Quantum Materials Database"}, "ground_state": {"method": "r²SCAN", "program": "our DFT code", "energy_above_hull_meV_per_atom": 13, "magnetic_order": "none"}, "notes_on_the_results": {"notes": ["Within 1.5 eV of the Fermi level the density of states, per eV and atom and averaged over about 0.1 eV, is highest (0.37) at the upper end of that range. Unaveraged, it is under 0.002, as in a gap or a very light band, from about −2.43 to −0.83 eV."]}, "run_times": {"this_property": ["Our DFT code, r²SCAN single point with density of states, 2 runs (10 atoms, 405 k-points, 2,048-point k-mesh for the density of states): 13 to 15 s each on 16 vCPUs (AMD EPYC).", "Of these, the runs added for the analysis of the shells (methods run: r²SCAN) used 4.0 vCPU-minutes.", "Of these, the runs added for the analysis of the Fermi level (methods run: r²SCAN) used 3.5 vCPU-minutes.", "A calculation may also rest on runs that weren't added for it."]}}